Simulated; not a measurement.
{"formula": "InP3O9", "space_group": "Cc", "property": "Seebeck coefficient against doping and temperature", "of": {"carriers": "electrons"}, "method": {"name": "Boltzmann equation at a constant relaxation time, on HSE06's bands with spin–orbit coupling, as our own script fitted them to its levels and r²SCAN's", "program": "The DFT code and BoltzTraP2 26.3.1"}, "notes": ["BoltzTraP2 interpolated the bands from 84 k-points that symmetry leaves distinct, and misses further points near the edges by about 2 meV.", "Each mass is that of one parabolic band with as many electrons and the same conductivity or Seebeck coefficient.", "The values without an axis are for grains of all orientations side by side. In so low a symmetry the axes are the conductivity's principal ones, which are found anew at each doping and temperature.", "While one sign of carrier conducts, the coefficient depends on how the relaxation time changes with energy, and not on its length. The second set of values has scattering in proportion to the density of states, which in doped crystals missed measurements by more, nearly always falling short, and sometimes had the wrong sign.", "The highest power factor is sought among the dopings of 10¹⁷ to 10²¹ per cm³ that give the coefficient the carriers' own sign, and leave the Fermi level within 0.5 eV of the gap.", "Doping only moves the Fermi level in the static crystal's bands, which is crude at 10²¹ per cm³. Phonon drag and polarons are left out, and whether the crystal can be so doped or so heated isn't calculated.", "The remaining notes are on the crystal's structure and ground state.", "The gap in r²SCAN is typically 20 to 30% too narrow, by our tests."], "caution": "Some of these results are doubtful; see the notes after them.", "structure": {"cell": {"a": 13.616, "b": 6.611, "c": 9.703, "beta": 127.56}, "sites": [["In", "4a", 0, 0.2352, 0], ["P", "4a", 0.1447, 0.1045, 0.8289], ["P", "4a", 0.2438, 0.4291, 0.7293], ["P", "4a", 0.355, 0.0835, 0.671], ["O", "4a", 0.0367, 0.1198, 0.831], ["O", "4a", 0.1359, 0.0478, 0.2086], ["O", "4a", 0.1605, 0.4167, 0.0973], ["O", "4a", 0.1685, 0.3211, 0.785], ["O", "4a", 0.2599, 0.2599, 0.6267], ["O", "4a", 0.27, 0.073, 0.0189], ["O", "4a", 0.3661, 0.4944, 0.8902], ["O", "4a", 0.397, 0.0142, 0.3372], ["O", "4a", 0.4523, 0.1621, 0.6598]], "relaxed_in": "r²SCAN", "starting_structure": "a calculated one from the Materials Project"}, "values": {"net_doping_per_cm3": [1e+18, 1e+19, 1e+20, 1e+21], "seebeck_coefficient_microvolt_per_K": {"300 K": [-424, -232, -79, null], "600 K": [-515, -319, -140, null], "900 K": [-569, -372, -185, null]}, "seebeck_coefficient_with_scattering_by_density_of_states_microvolt_per_K": {"300 K": [-374, -187, -51, null], "600 K": [-465, -270, -99, null], "900 K": [-516, -319, -137, null]}, "seebeck_coefficient_by_axis_microvolt_per_K": {"best conducting": {"300 K": [-425, -232, -79, null], "600 K": [-515, -319, -141, null], "900 K": [-570, -373, -186, null]}, "second": {"300 K": [-425, -233, -79, null], "600 K": [-515, -319, -140, null], "900 K": [-569, -372, -185, null]}, "third": {"300 K": [-424, -232, -79, null], "600 K": [-514, -318, -139, null], "900 K": [-567, -370, -182, null]}}, "conductivity_over_relaxation_time_1e18_per_ohm_m_s": {"300 K": [0.047, 0.47, 4.5, null], "600 K": [0.045, 0.45, 4.4, null], "900 K": [0.043, 0.43, 4.2, null]}, "conductivity_over_relaxation_time_by_axis_1e18_per_ohm_m_s": {"best conducting": {"300 K": [0.05, 0.5, 4.8, null], "600 K": [0.048, 0.48, 4.6, null], "900 K": [0.046, 0.46, 4.5, null]}, "second": {"300 K": [0.046, 0.46, 4.4, null], "600 K": [0.045, 0.45, 4.3, null], "900 K": [0.043, 0.43, 4.2, null]}, "third": {"300 K": [0.045, 0.45, 4.3, null], "600 K": [0.043, 0.43, 4.1, null], "900 K": [0.041, 0.41, 4.0, null]}}, "fermi_level_above_the_conduction_band_bottom_eV": {"300 K": [-0.06, 0.0, 0.13, null], "600 K": [-0.18, -0.06, 0.11, null], "900 K": [-0.32, -0.14, 0.08, null]}, "conductivity_mass_in_electron_masses": {"300 K": [0.6, 0.6, 0.63, null], "600 K": [0.62, 0.62, 0.65, null], "900 K": [0.65, 0.65, 0.67, null]}, "seebeck_mass_in_electron_masses": {"300 K": [0.59, 0.59, 0.59, null], "600 K": [0.59, 0.59, 0.6, null], "900 K": [0.6, 0.6, 0.6, null]}, "highest_power_factor_over_relaxation_time_1e10_W_per_m_K2_s": {"300 K": 3.1, "600 K": 8.6, "900 K": 15}, "doping_at_that_power_factor_per_cm3": {"300 K": 4e+19, "600 K": 1e+20, "900 K": 2e+20}, "seebeck_coefficient_at_that_power_factor_microvolt_per_K": {"300 K": -131, "600 K": -135, "900 K": -139}, "gap_of_these_bands_eV": 6.62}, "ground_state": {"method": "r²SCAN", "program": "dft", "energy_above_hull_meV_per_atom": 0, "magnetic_order": "none"}, "notes_on_the_results": {"notes": ["The bands are r²SCAN's, corrected by a fit to HSE06's own levels at 37 k-points. Near the edges the fit misses a point that is left out of it by about 1 meV, on average.", "The bands have a gap of 6.62 eV, against a gap of 5.42 eV in r²SCAN with spin–orbit coupling.", "Within 0.3 eV of their bottom, the conduction bands have minima at Γ (one valley).", "A null Seebeck coefficient at one doping is where the Fermi level would lie over 0.5 eV beyond the gap, which wasn't calculated."], "on_the_method": {"known_error": "In our only tests with gaps over 1 eV in r²SCAN, on three oxides and TiCoSb, whose gaps reach 2.2 eV, it fell short of all 14 measured coefficients, typically by a third."}}, "run_times": {"this_property": ["r²SCAN+SOC single point with band energies, 4 runs (26 atoms, 36 k-points): from 28 s (bands at 5 k-points) to 1.9 min (bands at 70 k-points) on 16 vCPUs (AMD EPYC), summing to 4.0 min.", "Gaussian-process model of a hybrid's correction to the bands, 3 runs: 2 to 3 s each on 4 vCPUs (AMD EPYC), summing to 7 s.", "HSE06+SOC single point with band energies, 3 runs (26 atoms, 16 k-points, light settings): from 3.2 min (bands at 9 k-points) to 7.5 min (bands at 12 k-points) on 32 vCPUs (AMD EPYC), summing to 14 min.", "BoltzTraP2, band interpolation and Boltzmann transport (26 atoms, 32 bands, 84 irreducible k-points): 12 s on 4 vCPUs (AMD EPYC).", "BoltzTraP2, band interpolation and search for valleys (26 atoms, 32 bands, 84 irreducible k-points): 6 s on 4 vCPUs (AMD EPYC).", "Together these used 8.8 vCPU-hours."]}}